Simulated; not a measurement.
{"material": "amorphous Zn₅₁Al₃₅Ga₇Mg₇ oxide", "nominal_atomic_percent": {"Al": 15.84, "Ga": 3.17, "Mg": 3.17, "O": 54.75, "Zn": 23.08}, "how_its_cells_were_made": "The learned potential PET-MAD-S 1.6 cooled 6 melts of about 96 atoms (starting temperature 3100 to 3500 K) at 71 to 210 K/ps, with its pressure corrected to DFT's, to 45% of their starting temperature, and then to 300 K in a few ps. VASP, in r²SCAN+rVV10 without spin, then relaxed each glass's atoms and volume at 0 K. Springs kept the hot anions from pairing. So fast a quench leaves more disorder than a real glass has, and the composition may really crystallise or unmix.", "cell": "Number 1 of 6. One cell's values scatter about the glass's.", "atoms_in_the_cell": {"Al": 15, "Ga": 3, "Mg": 3, "O": 52, "Zn": 22}, "structure": {"method": "A learned potential's quench, last relaxed in r²SCAN+rVV10 by our DFT code.", "cubic_cell_side_angstrom": 10.42, "positions_angstrom": {"Al": [[0.69, 6.05, 8.79], [5.27, 5.3, 8.36], [9.27, 9.51, 2.13], [8.18, 5.62, 8.66], [7.02, 0.37, 6.16], [8.35, 5.27, 1.53], [4.3, 0.56, 4.64], [8.38, 0.29, 9.14], [0.63, 3.99, 0.98], [3.41, 1.58, 7.69], [0.81, 0.22, 7.46], [10.05, 7.13, 3.79], [6.33, 0.24, 2.14], [2.42, 6.25, 2.47], [2.04, 1.88, 5.06]], "Ga": [[5.74, 2.26, 9.88], [3.46, 7.05, 9.67], [0.67, 0.85, 0.18]], "Mg": [[6.61, 8.8, 4.09], [7.44, 2.67, 4.33], [2.61, 4.5, 6.98]], "O": [[5.25, 10.24, 6.04], [4.75, 1.22, 8.73], [5.62, 3.71, 4.16], [4.03, 5.6, 2.88], [4.36, 8.66, 9.06], [0.78, 1.54, 6.31], [9.53, 6.78, 8.51], [9.38, 6.7, 5.38], [9.96, 8.92, 3.66], [10.26, 0.39, 9.01], [1.05, 5.65, 7.1], [3.48, 5.4, 8.78], [2.13, 3.78, 5.1], [8.79, 4.27, 7.74], [8.09, 0.71, 7.52], [2.51, 0.08, 7.9], [6.66, 2.2, 6.11], [7.52, 9.37, 2.31], [5.36, 0.73, 0.77], [2.21, 10.32, 0.71], [2.79, 7.19, 1.03], [9.18, 6.31, 2.6], [10.1, 8.5, 0.96], [0.46, 9.21, 6.47], [7.51, 9.01, 5.86], [5.32, 10.14, 3.47], [6.12, 7.01, 4.73], [9.68, 0.66, 1.37], [7.73, 9.15, 9.58], [6.75, 6.41, 7.84], [9.25, 3.63, 4.74], [8.06, 5.95, 10.37], [9.36, 3.81, 1.35], [2.56, 2.97, 8.17], [3.11, 7.93, 6.07], [2.59, 0.09, 4.55], [4.56, 3.41, 0.57], [1.03, 4.9, 10.01], [8.24, 0.73, 4.75], [6.76, 4.79, 2.03], [5.32, 6.44, 9.99], [3.7, 1.88, 5.95], [1.47, 2.46, 0.67], [1.46, 4.76, 2.33], [6.12, 3.78, 8.73], [1.47, 7.12, 3.7], [1.69, 7.55, 9.02], [7.01, 1.86, 2.52], [7.63, 1.76, 9.9], [3.76, 1.99, 3.33], [0.92, 1.94, 3.61], [4.59, 5.05, 6.61]], "Zn": [[9.76, 4.93, 6.19], [5.29, 2.77, 2.3], [1.47, 8.48, 0.45], [7.62, 7.1, 6.18], [6.09, 5.51, 3.65], [1.34, 7.58, 6.93], [5.18, 5.26, 1.04], [0.51, 3.92, 3.82], [9.3, 9.48, 5.41], [2.27, 1.3, 2.29], [8.43, 2.16, 1.24], [1.89, 8.8, 4.59], [8.96, 7.74, 10.12], [2.88, 3.73, 9.87], [7.68, 2.73, 7.73], [3.99, 9.3, 7.21], [5.17, 3.32, 6.04], [3.57, 3.96, 3.85], [6.24, 8.05, 9.32], [9.83, 1.71, 4.96], [4.47, 6.72, 5.63], [3.97, 10.34, 10.09]]}}, "density": {"method": "The volume that VASP's r²SCAN+rVV10 gave after the learned potential's quench.", "known_error": "It was 4% from the measured density (root mean square) in 45 oxide glasses and dense films.", "g_per_cm3": 4.34}, "thermal_conductivity": {"method": "Calculated by the harmonic theory of Allen and Feldman, in r²SCAN+rVV10 without spin, by our plane-wave PAW DFT code. That relaxed the cell's atoms again at its volume, to 0.003 eV/Å, and found its force constants by perturbation theory, at 500 eV and Γ. They were interpolated to 4×4×4 wavevectors, with the long-ranged forces of the Born charges. A mode's diffusivity sums its couplings to the others by the heat flux, and we gave that sum's delta function a Gaussian's standard deviation of 1.3 meV, which is four spacings of the lower half of the modes. The modes have Bose–Einstein statistics, and the structure is frozen at every temperature. Anharmonicity, the long free paths of sound waves, any electrons' heat and a film's interfaces are left out.", "known_error": "It usually reads low, and it failed its check on films. For about 55 bulk oxide glasses at room temperature, it gave a median 0.8 of the measured value, and 0.65 to 1.1 for eight in ten. About a quarter of those were measured as diffusivities, which we multiplied by our own heat capacities. For 19 oxide and nitride films the median was 0.8 too, but that range was 0.5 to 1.6, and it predicted the changes between one laboratory's films no better than assuming none. In–Zn and In–Ga–Zn oxides read 0.45 to 0.75, and no oxide of Hf or Zr could be checked. Other temperatures are nearly unchecked, and the cold values can be much lower still, as Si₃N₄'s was at 100 K.", "at_300_k_w_per_m_k": 0.836, "along_x_y_and_z_at_300_k_w_per_m_k": [0.892, 0.838, 0.778], "by_temperature_w_per_m_k": {"100 K": 0.432, "150 K": 0.588, "200 K": 0.699, "250 K": 0.779, "300 K": 0.836, "400 K": 0.908, "500 K": 0.949, "600 K": 0.973}}, "dielectric_response": {"method": "Perturbation theory in r²SCAN+rVV10 by our DFT code, on a shifted 2×2×2 mesh, with the ions' part from the harmonic modes at Γ. One soft mode can dominate that part in a cell.", "known_error": "These weren't themselves checked against measurements. In 356 oxide cells both constants were a median 2% above those of a method in VASP, whose static constant erred by about 25% against measured oxides. That one was 1.6 to 1.8 times too high for five of nine films with much La or Zr, and only 0.4 to 0.6 of the four highest measured constants, those of Nb₂O₅, SrTa₂O₆, LaLuO₃ and a bismuth borate.", "electronic_dielectric_constant": 3.33, "static_dielectric_constant": 10.4, "mean_born_charges_e": {"Al": 2.69, "Ga": 2.81, "Mg": 2.04, "O": -1.92, "Zn": 2.04}}, "notes_on_the_results": {"remarks": ["1 of the 6 melts showed Bragg peaks at first, and ended amorphous only when cooled again, faster."]}, "run_times": ["r²SCAN+rVV10 relaxation, perturbation theory with a field and Allen–Feldman sums in our DFT code (95 atoms): 415 s on 16 vCPUs (AMD EPYC)."]}